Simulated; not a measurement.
{"formula": "KGa", "space_group": "Pnma", "property": "relaxed structure and formation energy", "method": {"name": "r²SCAN", "program": "dft", "known_error": "On alloys and other crystals with few anions or none in our tests, it missed measured formation enthalpies by 0.05 eV per atom and volumes by 1.5% on average. Its competing phases and elements may have used one too. Put on one zero, their energies agreed within 0.13 meV per atom in nine of ten, but about one magnetic run in fifty ended in another state."}, "notes": ["The hull is built from a list of measured and predicted phases of these elements, in the same method. Most of those were relaxed by a learned potential and then loosely by DFT, which in a few left the potential's cell as it was.", "The formation energy is relative to bcc K and α-Ga."], "caution": "Some of these results are doubtful; see the notes after them.", "structure": {"cell": {"a": 10.044, "b": 4.47, "c": 6.397}, "sites": [["K", "4c", 0.1744, 0.25, 0.0655], ["Ga", "4c", 0.0184, 0.25, 0.5624]], "relaxed_in": "r²SCAN", "before_relaxation": {"source": "a calculated one from the Materials Project", "space_group": "Pnma", "cell": {"a": 9.514, "b": 4.528, "c": 6.841}, "sites": [["K", "4c", 0.1772, 0.25, 0.1194], ["Ga", "4c", 0.0229, 0.25, 0.5688]]}}, "values": {"formation_energy_eV_per_atom": -0.118, "energy_above_hull_meV_per_atom": 74, "cohesive_energy_eV_per_atom": 1.96, "band_gap_eV": 0.0, "states_at_fermi_level_per_eV_per_atom": 0.27, "unenhanced_sommerfeld_coefficient_mJ_per_K2_per_mol_of_atoms": 0.63, "density_g_per_cm3": 2.52, "volume_Å3_per_atom": 35.91, "magnetic_order": "none", "dimensions_of_bonding": 3, "is_polar": false, "nearest_neighbours_Å": {"Ga–Ga": 2.4, "K–Ga": 3.54}, "neighbours": {"K": "7 Ga at 3.54 to 3.81 Å and 8 K (4 at 4.19, 2 at 4.24 and 2 at 4.47 Å)", "Ga": "2 Ga at 2.40 Å (137° apart) and 7 K at 3.54 to 3.81 Å"}, "lowest_mixture_of_other_formulas": [{"formula": "K2Ga3", "space_group": "I4/mmm", "share_of_atoms": 0.833, "formation_energy_eV_per_atom": -0.231, "structure_is_from": "the Materials Project"}, {"formula": "K", "share_of_atoms": 0.167}], "energy_above_that_mixture_meV_per_atom": 74}, "notes_on_the_results": {"notes": ["DFT reaches this structure both by itself and after a learned potential has taken the relaxation's first steps. No distortion of lower symmetry was looked for, except any that an order of spins or orbitals brings, so the crystal may be unstable against one.", "The states at the Fermi level are averaged over about 0.1 eV. Its bands overlap so little that this average may be what gives it most of them, so they and the Sommerfeld coefficient are only rough.", "Another structure of this formula, one built by analogy with a form of KTl, in space group Cmce, lies 42 meV per atom below the crystal. That structure has a formation energy of −0.160 eV per atom and 33.5 Å³ per atom, and is listed with 24 atoms in its primitive cell. On its own mesh of k-points, that structure's gap is 0.8 eV in r²SCAN (a full calculation, which looks between those k-points, may find it up to 1 eV narrower, or closed).", "No moments survive from a start with parallel spins.", "It has no gap, as the valence and conduction bands overlap, by at least 0.16 eV."]}, "run_times": {"relaxation_and_ground_state": ["r²SCAN single point, 4 runs (8 atoms): from 9 s (120 k-points, light settings) to 12 s (120 k-points, spin-polarised, light settings) on 4 vCPUs (AMD EPYC), summing to 43 s.", "r²SCAN relaxation, 3 runs (8 atoms): from 10 s (140 k-points, 6 steps) to 13 s (324 k-points, 5 steps) on 16 vCPUs (AMD EPYC), summing to 35 s.", "r²SCAN relaxation, 2 runs (8 atoms): 11 s (36 k-points, 3 steps) and 19 s (48 k-points, 5 steps) on 4 vCPUs (AMD EPYC).", "r²SCAN single point with band energies, 2 runs (8 atoms, 168 k-points): 10 s (bands at 165 k-points) and 16 s (bands at 467 k-points) on 16 vCPUs (AMD EPYC).", "r²SCAN single point with band energies, 2 runs (8 atoms, 168 k-points): 14 s (bands at 30 k-points) and 17 s (bands at 60 k-points) on 4 vCPUs (AMD EPYC).", "Together these used 23 vCPU-minutes."]}}